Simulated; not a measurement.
{"formula": "W3MoS8", "space_group": "P-6m2", "property": "point defect", "of": {"defect": "S vacancy", "site": ["S", "2h", "1/3", "2/3", 0.4376]}, "method": {"name": "HSE06 supercell at one k-point, with the atoms held where r²SCAN+rVV10 left them after a search in PBEsol, and corrected for its size", "program": "VASP 6.6.1, with our DFT code for the band gap and the permittivities, and pydefect 0.10.1 for the correction", "known_error": "Seven anion vacancies' levels were 0.5 eV from measured ones on average."}, "caution": "Some of these results are doubtful; see the notes after them.", "values": {"host_band_gap_eV": 1.31, "stable_charges": [0, -1], "transition_levels": [{"charges": "0/-1", "above_valence_band_eV": 0.86, "below_conduction_band_eV": 0.45}]}, "structure": {"cell": {"a": 3.171, "c": 24.954}, "sites": [["W", "1a", 0, 0, 0], ["W", "2h", "1/3", "2/3", 0.2503], ["Mo", "1b", 0, 0, 0.5], ["S", "2g", 0, 0, 0.1876], ["S", "2g", 0, 0, 0.3129], ["S", "2h", "1/3", "2/3", 0.0626], ["S", "2h", "1/3", "2/3", 0.4376]], "relaxed_in": "r²SCAN+rVV10", "starting_structure": "a calculated one from the Alexandria database"}, "ground_state": {"method": "r²SCAN+rVV10", "program": "our DFT code", "energy_above_hull_meV_per_atom": 0, "magnetic_order": "none"}, "notes_on_the_results": {"notes": ["Charges from +2 to −2 were calculated, in a supercell of 108 atoms whose images lie 9.5 Å apart. There, at one mean-value k-point, away from Γ, VASP relaxed eleven defect structures with PBEsol, and then, with r²SCAN+rVV10, the best at each charge that the defect held. A relaxation stops, often at its first step in the second functional, once it is predicted to gain under 4 meV more in the first or 8 meV in the second, and that gain is counted. One that runs out of steps may have up to 50 meV left. The size correction (after Kumagai and Oba) uses a static permittivity taken as 5.5 to 13.7 by axis. In our DFT code's perturbation theory with r²SCAN a polar vibration is too near zero in frequency to fix the permittivity, and that vibration is taken as real and very soft. Of three sites it is on the one that is lowest at a charge of +2, by 0.19 and 0.21 eV in PBEsol. Its other charges were started only there, and on another site its levels may differ. Of the four sites that S has, only three were calculated.", "VASP then ran HSE06 on two of the defect's structures and on the perfect cell, with the atoms held. Those are the states that were stable in r²SCAN or might become so, and the hybrid hasn't tested any other charge. The valence-band top is the perfect cell's highest level, moved by r²SCAN's step from its k-point to the true top, and the gap of 1.3 eV is HSE06's by our DFT code. These values leave out spin–orbit coupling, which narrows the ground state's gap by 0.02 eV.", "As the Fermi level rises through the gap, the defect's charge goes from 0 to −1. (0/−1) lies 0.86 eV above the valence-band top and 0.45 eV below the conduction-band bottom. No positive state was found to be stable in the gap.", "Counting from the valence-band top, the study from r²SCAN+rVV10's energies, in the same gap, has (0/−1) at 0.89 eV.", "At a charge of 0, its 3 nearest Mo (at first 2.40 Å away) move by under 0.05 Å on average. At a charge of −1, with one unpaired electron and 87% of the atoms' spin on three Mo, its 3 nearest Mo (at first 2.40 Å away) move by under 0.05 Å on average.", "The remaining notes are on the crystal's structure and ground state.", "The crystal's relaxation began in space group P3m1 with 12 atoms in the primitive cell, and ended within 0.03 Å of the higher symmetry of space group P-6m2.", "At its size, the gap in r²SCAN+rVV10 is typically 20 to 40% too narrow, by our tests, and can be under half the real one."]}, "run_times": {"this_property": ["Our DFT code, r²SCAN single point, 2 runs (12 atoms): 5 s (49 k-points) and 11 s (288 k-points) on 4 vCPUs (AMD EPYC).", "Our DFT code, r²SCAN single point with band energies (12 atoms, 200 k-points, bands at 91 k-points): 14 s on 16 vCPUs (AMD EPYC).", "Our DFT code, r²SCAN single point with band energies, 2 runs (12 atoms): 11 s (200 k-points, bands at 13 k-points) and 15 s (162 k-points, bands at 4 k-points) on 4 vCPUs (AMD EPYC).", "Our DFT code, HSE06 single point with band energies (12 atoms, 162 k-points, bands at 1 k-point): 70 s on 16 vCPUs (AMD EPYC).", "Our DFT code, HSE06 single point (12 atoms, 162 k-points): 68 s on 16 vCPUs (AMD EPYC).", "Our DFT code, r²SCAN DFPT Γ-point phonons, permittivity and Born charges with their ground state (12 atoms, 162 k-points, further k-points of its own for the field's response): 60 s on 16 vCPUs (AMD EPYC).", "pydefect, finite-size charge corrections, 12 runs: 2 to 4 s each on 4 vCPUs, summing to 34 s.", "Its runs, timed or not, include those on the perfect crystal, and the semilocal search for the defect's structures."]}}